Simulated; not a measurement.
{"formula": "C15H11N5O", "space_group": "P-1", "property": "spin–orbit splittings at the band edges", "method": {"name": "r²SCAN with spin–orbit coupling", "program": "dft", "known_error": "In our tests on 11 semiconductors with no atom heavier than tellurium, r²SCAN's split-off energies were typically 5% under the measured ones (in Carrier and Wei, arXiv:cond-mat/0403409), while its gaps are usually too narrow, and its spin splittings have had only one test against measurement (Sakano et al., arXiv:1205.3005)."}, "notes": ["The bands, and so the gap, were made self-consistent with spin–orbit coupling, with no atom moved.", "The crystal has an inversion, which with time reversal keeps every level twofold, so no band's spins are split.", "Coordinates of k are in the reciprocal axes of the conventional cell.", "The remaining notes are on the crystal's structure and ground state.", "In a crystal of molecules, the gap in r²SCAN+rVV10 was typically 35 to 45% narrower than by G₀W₀ in our tests."], "structure": {"cell": {"a": 5.66, "b": 9.916, "c": 11.371, "alpha": 89.61, "beta": 101.1, "gamma": 103.12}, "sites": [["C", "2i", 0.01, 0.151, 0.1337], ["C", "2i", 0.0547, 0.667, 0.439], ["C", "2i", 0.0939, 0.8762, 0.6099], ["C", "2i", 0.1204, 0.9936, 0.6985], ["C", "2i", 0.122, 0.2277, 0.4188], ["C", "2i", 0.1406, 0.3323, 0.5032], ["C", "2i", 0.1835, 0.365, 0.9584], ["C", "2i", 0.2012, 0.1559, 0.0731], ["C", "2i", 0.2707, 0.7702, 0.468], ["C", "2i", 0.2745, 0.454, 0.872], ["C", "2i", 0.2814, 0.2507, 0.9832], ["C", "2i", 0.2912, 0.873, 0.5543], ["C", "2i", 0.4404, 0.6918, 0.1608], ["C", "2i", 0.4622, 0.427, 0.8131], ["C", "2i", 0.4684, 0.2235, 0.9229], ["H", "2i", 0.0412, 0.5843, 0.3743], ["H", "2i", 0.0452, 0.387, 0.0046], ["H", "2i", 0.0548, 0.0806, 0.6549], ["H", "2i", 0.1245, 0.7871, 0.8685], ["H", "2i", 0.2751, 0.2294, 0.374], ["H", "2i", 0.3077, 0.414, 0.5233], ["H", "2i", 0.3144, 0.0302, 0.7415], ["H", "2i", 0.3013, 0.7153, 0.2057], ["H", "2i", 0.4258, 0.7696, 0.425], ["H", "2i", 0.4626, 0.9506, 0.5808], ["H", "2i", 0.4653, 0.8697, 0.0554], ["O", "2i", 0.3642, 0.6133, 0.7502], ["N", "2i", 0.0245, 0.0476, 0.2093], ["N", "2i", 0.2138, 0.9899, 0.1985], ["N", "2i", 0.2163, 0.5699, 0.832], ["N", "2i", 0.3198, 0.055, 0.1157], ["N", "2i", 0.4851, 0.4734, 0.2616]], "relaxed_in": "r²SCAN+rVV10", "starting_structure": "a measured one from the Crystallography Open Database"}, "values": {"r²SCAN_gap_without_the_coupling_eV": 2.17, "r²SCAN_gap_with_the_coupling_eV": 2.17, "valence_top_at": "zone-boundary point k = (0.5, 0, 0)", "conduction_bottom_at": "near k = (−0.5, 0.5, 0.33)", "valence_spin_splitting_meV": 0, "valence_spin_splitting_coefficient_α_eV_Å": 0, "conduction_spin_splitting_meV": 0, "conduction_spin_splitting_coefficient_α_eV_Å": 0}, "ground_state": {"method": "r²SCAN+rVV10", "program": "dft", "energy_above_hull_meV_per_atom": 336, "magnetic_order": "none"}, "notes_on_the_results": {"notes": ["Without the coupling, neither edge is a threefold level that lies clear of the other bands, so no split-off energy is given."]}, "run_times": {"this_property": ["r²SCAN single point, 2 runs (64 atoms): 13 s (16 k-points) and 29 s (72 k-points) on 16 vCPUs (Intel Xeon).", "r²SCAN single point with band energies, 2 runs (64 atoms, 16 k-points): 22 s (bands at 29 k-points) and 45 s (bands at 80 k-points) on 16 vCPUs (Intel Xeon).", "r²SCAN+SOC single point with band energies (64 atoms, 16 k-points, with a search for the band edges over many further k-points): 51 s on 16 vCPUs (Intel Xeon).", "Together these used 43 vCPU-minutes."]}}